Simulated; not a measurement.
{"formula": "Ru2ZnSi", "space_group": "Fm-3m", "property": "Bader charges", "method": {"name": "r²SCAN, with Bader's analysis of the density", "program": "our DFT code", "known_error": "In our tests on over 100 crystals, our DFT code's and VASP's mean charges of an element differed by 0.01 e in the median, and by about 0.3 e at most, in perchlorates, where our DFT code's match a calculation with all the electrons."}, "notes": ["A Bader charge is not an oxidation state: in a salt it's usually smaller, and in an alloy it also counts how the atoms share the space.", "Our own script averages the atoms' charges, and gives any maximum of the density on a bond between two like atoms of a non-metal or metalloid to those atoms.", "Electrons between the atoms, as in an electride, count as an atom's unless the density has a maximum there."], "values": {"mean_charges_e": {"Ru": -0.55, "Zn": 0.49, "Si": 0.61}, "mean_basin_volumes_Å3": {"Ru": 15.4, "Zn": 9.5, "Si": 10.6}}, "structure": {"cell": {"a": 5.882}, "sites": [["Ru", "8c", 0.25, 0.25, 0.25], ["Zn", "4a", 0, 0, 0], ["Si", "4b", 0.5, 0.5, 0.5]], "relaxed_in": "r²SCAN", "starting_structure": "a calculated one from the Alexandria database"}, "ground_state": {"method": "r²SCAN", "program": "our DFT code", "energy_above_hull_meV_per_atom": 39, "magnetic_order": "none"}, "run_times": {"this_property": ["Our DFT code, r²SCAN single point with Bader charges (4 atoms, 16×16×16 k-mesh): 5 s on 4 vCPUs (AMD EPYC)."]}}